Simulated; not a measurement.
{"step": "cyclo[CH(O)CH2CH2CHCHCH]* → cyclo[CH(O)CH2CHCHCHCH]* + H*", "face": "Mo(110)", "about": "Part of a network of reactions for the thermal atomic layer deposition of Mo on itself. The slab was cut from the crystal at rev-vdW-DF2's lattice (a = 3.149 Å), and is 6.7 Å thick, with its lowest 50% of atoms held. In rev-vdW-DF2's tests of this slab with Cl, CO and an adatom, a finer k-mesh than the energies' moved an energy of adsorption by up to 0.03 eV (1.5%), a wider cell (where the site was the same) by 0.02 eV (0.8%), and more held layers by 0.02 eV (0.9%), where the percentages are of those energies' mean size. ", "method": "Plane-wave PAW DFT in our DFT code. rev-vdW-DF2 made the structures and vibrations, from starts that learned potentials proposed, and r²SCAN+rVV10, optB88-vdW and RPBE are single points on those structures. optB88-vdW is close kin to rev-vdW-DF2, so their agreement shows little, and RPBE has no dispersion, so it binds large fragments too weakly. A star marks what is adsorbed. Each fragment is alone in its cell on a clean face, where a film that grows is crowded and rough. Energies are electronic, with no zero-point energy unless they say so. The slab is Mo64, with its lowest 32 atoms held, in a cell of 1.12 nm² by 25 Å, with a dipole correction. Its k-mesh is 2×2 shifted for structures and 3×3 for energies, which are extrapolated from a Gaussian smearing of 0.2 eV. Each energy had a search for lower electronic states. rev-vdW-DF2's also tested for a magnet, and the other methods have spin only where it found one. Wavenumbers are with the slab held still, so by the reduced mass the stretch of a bond to one of its atoms is too low, by up to about half where that atom is much the lighter. Reactants and products are each at their lowest found, and apart, from runs that aren't among those timed here. Atoms count as bonded within 1.22 times the sum of their covalent radii plus 0.1 Å, and hollows of different stacking aren't told apart.", "search": "The learned potential PET-MAD began 18 scans and 40 guesses with the bonds half made, and refined the lowest, which it also tried at 24 other places. Another learned potential climbed from 32 copies of the lowest tops. DFT tried 4 of the lowest paths, and a lower one may exist. Moves between sites and conformers are taken to be faster than the step. One calculator jumped between all these structures, which is the likely cause of any warning on its trajectory's energy.", "known_errors": ["Against 15 barriers of small molecules on Ru, Rh, Ir and NiAl, derived from measurements (three are those of functionals that match molecular beams, one of them RPBE), the mean absolute error was 0.41 eV (46% of the mean size) in rev-vdW-DF2, 0.50 (55%) in r²SCAN+rVV10, 0.35 (39%) in optB88-vdW and 0.16 (18%) in RPBE. On average rev-vdW-DF2 put the 7 from the gas 0.56 eV (77%) too low, the 5 splittings on the surface 0.29 eV (31%) too low and the 3 recombinations 0.28 eV (22%) too high. In rev-vdW-DF2, 29 differences between them of over 0.2 eV (0.87 on average) were 58% off, and 86% had the right sign. So rev-vdW-DF2 missed our pass mark (0.2 eV and 25%, with differences under 50% off and 85% right in sign). RPBE met it. Trends between faces are barely tested. No measured case had a halogen, a precursor or a large ligand, or was on Mo or a silicide.", "A random 162 steps were searched again on PET-MAD alone, about three times as hard and from another seed. In rev-vdW-DF2 its top was over 0.1 eV lower (about 14% of a typical barrier) in 24, and that much higher in 11. Only 10 of the lower ones were converged saddles that lead to the products, and those were at most 0.5 eV lower.", "As a test of the program alone, VASP made r²SCAN+rVV10 single points on the same structures for 1099 steps of smaller fragments without spin. Its barriers differed from our DFT code's by a mean 0.004 eV (0.6% of their mean size), and by at most 0.03."], "outcome": "The top is a saddle that was converged on DFT's forces, with a negative curvature along its mode. DFT relaxations from its two sides gave the structures before and after it. Those could stop at 0.05 eV/Å, so either may be a shelf and no true minimum.", "top_above_the_reactants_eV": {"rev-vdW-DF2": 0.22, "r²SCAN+rVV10": 0.24, "optB88-vdW": 0.26, "RPBE": 0.29, "range": "0.07 eV, 28% of their mean size (0.04 eV without RPBE)"}, "reaction_energy_eV": {"rev-vdW-DF2": -0.57, "r²SCAN+rVV10": -0.68, "optB88-vdW": -0.55, "RPBE": -0.4, "range": "0.28 eV, 51% of their mean size (0.13 eV without RPBE)", "signs": "agree"}, "rates": {"about": "By transition-state theory, at kT/h over the highest in free energy of the top and the two sides, with no tunnelling, diffusion or count of equivalent paths. Where two fragments meet, a constant is per site, and is to be multiplied by both coverages. The adsorbate's atoms vibrate harmonically on a rigid slab, with imaginary modes and those under 50 cm⁻¹ raised to that, which understates the entropy of what is loosely bound.", "°C": [200, 300, 400], "forward": {"rev-vdW-DF2_zero_point_change_to_the_top_eV": -0.14, "rev-vdW-DF2_prefactor_over_the_top_at_300_°C_per_s": "5.3e+12", "log10_rate_constant_per_s": {"rev-vdW-DF2": [11.8, 12.0, 12.2], "r²SCAN+rVV10": [11.6, 11.8, 12.0], "optB88-vdW": [11.3, 11.6, 11.9], "RPBE": [11.0, 11.4, 11.6], "range": [0.8, 0.6, 0.6], "range_without_RPBE": [0.5, 0.4, 0.3]}}, "backward": {"rev-vdW-DF2_zero_point_change_to_the_top_eV": -0.02, "rev-vdW-DF2_prefactor_over_the_top_at_300_°C_per_s": "8.0e+12", "log10_rate_constant_per_s": {"rev-vdW-DF2": [4.7, 6.2, 7.2], "r²SCAN+rVV10": [3.3, 5.0, 6.2], "optB88-vdW": [4.4, 5.9, 7.0], "RPBE": [5.7, 7.0, 7.9], "range": [2.4, 2.0, 1.7], "range_without_RPBE": [1.4, 1.2, 1.0]}}}, "in_rev-vdW-DF2": {"apart": {"cyclo[CH(O)CH2CH2CHCHCH]*": "O to 2 Mo; C to 2 Mo (×2); C to 3 Mo", "H*": "H to 3 Mo", "cyclo[CH(O)CH2CHCHCHCH]*": "O to 3 Mo; C to 2 Mo (×2); C to 1 Mo; C to 3 Mo; H to 1 Mo"}, "along_the_path": {"before": {"eV_against_the_top_on_the_structures_mesh": -0.24, "parting_C10–H12_Å": 1.15, "bonded": "O to 2 Mo; C to 2 Mo (×2); C to 3 Mo; H to 1 Mo"}, "top": {"eV_against_the_top_on_the_structures_mesh": 0.0, "parting_C10–H12_Å": 1.52, "bonded": "O to 2 Mo; C to 2 Mo (×2); C to 3 Mo; C to 1 Mo; H to 1 Mo"}, "after": {"eV_against_the_top_on_the_structures_mesh": -0.43, "parting_C10–H12_Å": 2.31, "bonded": "O to 2 Mo; C to 2 Mo (×2); C to 3 Mo; C to 1 Mo; H to 3 Mo"}}, "at_the_top": {"bonds_to_the_slab_Å": {"O1–Mo(s)": [2.09, 2.18], "C4–Mo(s)": [2.22, 2.6], "C6–Mo(s)": [2.19, 2.5], "C8–Mo(s)": [2.44, 2.53, 2.61], "C10–Mo(s)": [2.42], "H12–Mo(s)": [1.83]}, "own_bonds_Å": {"O1–C2": 1.45, "C2–C4": 1.52, "C4–C6": 1.47, "C6–C8": 1.48, "C8–C10": 1.46, "C2–C13": 1.54, "C10–C13": 1.53}, "bader_charge_e": -1.63, "bader_charges_e": {"O1": -1.09, "C2": 0.47, "C4": -0.28, "C6": -0.29, "C8": -0.28, "C10": -0.11, "C13": 0.04}, "work_function_eV": {"clean": 4.84, "with_it": 3.95}, "d_band_centre_of_the_bonded_atoms_when_clean_eV": -0.21, "largest_move_of_a_slab_atom_Å": 0.2, "wavenumbers_cm-1": "933i 128 140 192 240 281 335 360 388 428 477 497 530 599 610 738 787 812 830 839 885 907 946 988 1010 1049 1068 1090 1167 1195 1224 1275 1279 1294 1309 1328 1406 1660 2702 2737 2743 2897 2926 2968 3007", "structure_Å": "O1 0.00 0.00 1.69; C2 -1.06 -0.38 2.61; H3 -0.99 0.35 3.44; C4 -2.43 -0.27 1.96; H5 -3.00 0.65 2.25; C6 -3.29 -1.46 1.85; H7 -4.36 -1.37 2.17; C8 -2.70 -2.81 1.94; H9 -3.44 -3.61 2.20; C10 -1.36 -3.01 2.50; H11 -1.24 -3.93 3.08; H12 -0.17 -3.23 1.58; C13 -0.79 -1.78 3.22; H14 -1.24 -1.78 4.22; H15 0.30 -1.88 3.36; Mo(s) -0.36 1.41 0.07; Mo(s) 0.62 -1.15 0.06; Mo(s) -3.12 1.37 0.06; Mo(s) -2.26 -1.19 -0.06; Mo(s) -4.96 -1.13 0.02; Mo(s) -3.98 -3.80 -0.01; Mo(s) -1.25 -3.69 0.18"}}, "run_times": ["a search for a fragment's poses with the learned potential PET-MAD (79 atoms): 804 s on 16 vCPUs (AMD EPYC).", "a search for a step's saddles with the learned potential PET-MAD (79 atoms): 1,488 s on 16 vCPUs (AMD EPYC).", "rev-vdW-DF2 search for a saddle and its ends in our DFT code, with the learned potential PET-MAD choosing the steps, 2 runs (79 atoms): 556 to 1,098 s each on 16 vCPUs (AMD EPYC).", "rev-vdW-DF2 relaxation of a slab in our DFT code (64 atoms): 29 s on 16 vCPUs (AMD EPYC).", "rev-vdW-DF2 single point on a slab in our DFT code, with a search for lower electronic states, 3 runs (64 to 79 atoms): 20 to 497 s each on 16 vCPUs (AMD EPYC).", "r²SCAN+rVV10 single point on a slab in our DFT code, with a search for lower electronic states, 2 runs (64 to 79 atoms): 166 to 318 s each on 16 vCPUs (AMD EPYC).", "optB88-vdW single point on a slab in our DFT code, with a search for lower electronic states, 2 runs (64 to 79 atoms): 41 to 87 s each on 16 vCPUs (AMD EPYC).", "RPBE single point on a slab in our DFT code, with a search for lower electronic states, 2 runs (64 to 79 atoms): 45 to 72 s each on 16 vCPUs (AMD EPYC).", "searches for saddles and their ends with a learned potential, and not DFT (79 atoms): 6 s on one shared H100.", "rev-vdW-DF2 force constants of an adsorbate by finite differences in our DFT code, 3 runs (79 atoms): 577 to 717 s each on 16 vCPUs (AMD EPYC)."]}